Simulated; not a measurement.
{"formula": "Sc5Cu2Bi", "space_group": "I4/mcm", "property": "optical response and colour of a metal", "method": {"name": "r²SCAN", "program": "dft", "known_error": "In our tests on 21 metals, its reflectance near 633 nm missed the measured one by 4 percentage points in the median, but by 19 to 28 in copper, TiN and AuAl₂, and in an earlier test by 38 in VN."}, "notes": ["The spectrum is that of independent particles, without local fields or spin–orbit coupling. The free electrons' damping isn't calculated, but taken as 0.1 eV. The transitions between bands are smeared by 0.1 eV, and their lifetimes, which would smooth peaks and dips, are left out.", "A reflectance is a flat surface's at normal incidence, and the colour is that of its mirror reflection in daylight. They and ε are means over polarisations. The film is free-standing and has that mean ε, and the sunlight is AM1.5G. The sphere is far smaller than the wavelength, and a value for a range is a mean over photon energy. The dip is the lowest clear local minimum from 390 to 750 nm, and its place is only rough.", "r²SCAN puts the filled d bands of Cu too high, so any transitions from them begin too low, in a true metal by some tenths of an eV.", "The lowest plasmon is taken as the first energy at which ε₁ rises through zero with an ε₂ under 2, or under 5 if that zero is sharp. The strongest peak of energy loss can lie far higher. Over 8 eV ε₁ often grazes zero, so the plasmon can be many eV wide, and another zero could have counted. Its energy hasn't been tested against measurement."], "structure": {"cell": {"a": 7.453, "c": 12.124}, "sites": [["Sc", "4c", 0, 0, 0], ["Sc", "16l", 0.1552, 0.6552, 0.1366], ["Cu", "8h", 0.3687, 0.8687, 0], ["Bi", "4a", 0, 0, 0.25]], "relaxed_in": "r²SCAN", "starting_structure": "a calculated one from the Alexandria database"}, "values": {"unscreened_plasma_energy_of_free_electrons_eV": 1.92, "least_unscreened_plasma_energy_over_polarisations_eV": 1.64, "polarisation_of_plasmon_and_onset": "along c", "lowest_plasmon_eV": 13.58, "interband_onset_eV": null, "reflectance_percent": {"450 nm": 34, "550 nm": 38, "633 nm": 46, "650 nm": 47}, "permittivity_at_633_nm": {"ε1": -1.2, "ε2": 11}, "dip_in_reflectance": {"wavelength_nm": 440, "reflectance_percent": 34}, "interband_ε2": {"0.5 eV": 58, "0.75 eV": 50, "1 eV": 36, "1.25 eV": 24, "1.5 eV": 18, "2 eV": 11, "3 eV": 11, "5 eV": 7.0}, "plasmonic_quality_−ε1/ε2_at_633_nm": 0.11, "colour_CIELAB": {"L*": 70, "a*": 5, "b*": 6, "C*": 8}, "sunlight_absorbed_by_an_opaque_piece_percent": 48, "daylight_through_a_10_nm_film_percent": 42, "width_of_hyperbolic_range_eV": 0.0, "absorption_of_a_small_sphere_in_water_um2_per_um3": {"400 to 700 nm": 19, "700 to 1350 nm": 7.2}, "mean_interband_ε2_from_800_to_2500_nm": 36}, "ground_state": {"method": "r²SCAN", "program": "dft", "energy_above_hull_meV_per_atom": 17, "magnetic_order": "none"}, "notes_on_the_results": {"notes": ["The free electrons' plasma energy is 1.92 eV (1.6 across c and 2.4 along c). The plasmon is given for light polarised along c, where the crystal conducts best. That polarisation's ε₁ first rises through zero at 2.32 eV, but with an ε₂ of 7.8 that is too damped to count as a plasmon. The lowest zero that is sharp, or has little loss, is the plasmon at 13.58 eV.", "Up to 8 eV, the mean ε₂ of the transitions between bands has a local peak of 13 at 3.3 eV. For light polarised along c, the ε₂ of the transitions between bands is already over 1 at 0.3 eV, the lowest energy that is looked at, so no onset is given. A clear window, in which it stays under 1 just above the plasmon, is looked for only where the plasmon lies under 5 eV.", "At 633 nm, by axis, ε is 1.1 + 9.8i across c and −5.9 + 13i along c. Depending on the polarisation, it reflects 40% across c and 58% along c, a contrast of 18 points.", "Between 0.5 and 5 eV, a small sphere of it in water absorbs with its most prominent peak at 2.21 eV, where its cross-section for each volume is 22 μm² per μm³ and ε is −2.3 + 7.9i for the polarisation that absorbs most. By 5 eV that cross-section has risen further, to 62. The sphere's plasmon needs ε₁ near −3.5 and a small ε₂.", "From 0.31 eV to 0.85 eV, ε₁ is negative for one polarisation and positive for another, and that is the widest of several such stretches. But to count as hyperbolic it has to be larger in size than ε₂ in both, and no such range is 0.05 eV wide. Within that stretch it comes nearest at 0.56 eV, where ε is 18 + 51i across c and −22 + 65i along c."]}, "run_times": {"this_property": ["r²SCAN single point with independent-particle optics (16 atoms, 200 k-points, 100-point k-mesh for the optics, 255 bands, k·p interpolation between the k-points): 3.4 min on 4 vCPUs (Intel Xeon)."]}}